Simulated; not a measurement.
{"formula": "SrF3", "space_group": "Cmcm", "property": "orbital make-up of the electronic states", "method": {"name": "r²SCAN, with Löwdin's projections of the states", "program": "our DFT code", "known_error": "In our tests on 61 crystals, our DFT code and VASP agreed within 0.05 eV on a centre and 1 point on a share nine times in ten, but another choice of orbitals often changes a share by 10 to 60% of itself, and typically moves a centre by 0.1 eV, or by 0.3 for an early metal's d and 0.7 for a metal's p."}, "notes": ["Our DFT code projects the states on free atoms' orbitals, made orthogonal by Löwdin's method, and our own script averages over energy, so counts and shares are approximate.", "A shell's centre is the mean energy of the middle 80% of its filled states, over all its element's atoms, and its marks are the means around their 10% and 90% points. Its count includes its share of the bonds, so a formally empty shell has one too.", "What a shell has below the lowest energy that is counted, as in the 2s bands of N, O and F, is left out, so its count can be short.", "Energies are from the valence-band top, and states are counted down to −12 eV. A shell may have gaps between its marks, so its centre is a mean and needn't be a level. Weight in a distant band can pull a mark far out, and the centre too.", "The shares of the highest filled and the lowest empty state are means over any states that are degenerate with them. Those within 0.3 eV can differ, since a flatter band nearby can outweigh that state.", "The rest of the states lies in shells that aren't named, such as most elements' outer s, or in no orbital, as between the atoms. Most metals' empty p shells aren't projected on, so their neighbours' counts and shares take in part of that weight.", "The empty d shell of Sr is projected on for the shares, and not for the counts.", "The d shell of Sr is wide enough to take in part of the neighbours' states, so its weight in the filled states can be too high.", "The remaining notes are on the crystal's structure and ground state.", "Where the moments lie on non-metals, the gap in r²SCAN can be far narrower than a hybrid functional's.", "r²SCAN can choose the wrong magnetic order, or give one to a crystal that really has none."], "caution": "The crystal's structure or ground state is in some doubt; see the notes after the results.", "structure": {"cell": {"a": 4.284, "b": 6.989, "c": 7.662}, "sites": [["Sr", "4c", 0, 0.2305, 0.25], ["F", "4c", 0, 0.5733, 0.25], ["F", "8f", 0, 0.122, 0.5675]], "relaxed_in": "r²SCAN", "starting_structure": "a guess, made by putting other elements into another crystal's structure, and relaxing or resizing it with learned potentials"}, "values": {"filled_shells": {"F 2p": {"electrons_per_atom": 5.5, "centre_eV": -1.31, "lower_mark_eV": -2.9, "upper_mark_eV": -0.3}}, "shares_within_0.3_eV_of_the_valence_band_top_percent": {"F 2p": 97, "Sr 4d": 2, "the rest": 1}, "shares_within_0.3_eV_of_the_conduction_band_bottom_percent": {"F 2p": 97, "Sr 4d": 1, "the rest": 2}, "shares_of_the_highest_filled_state_percent": {"F 2p": 98, "Sr 4d": 1}, "shares_of_the_lowest_empty_state_percent": {"F 2p": 95, "Sr 4d": 2, "the rest": 3}, "other_spins_edge_below_the_valence_band_top_eV": 0.15, "other_spins_edge_above_the_conduction_band_bottom_eV": 6.99, "top_and_bottom_have_opposite_spins": false}, "ground_state": {"method": "r²SCAN", "program": "our DFT code", "energy_above_hull_meV_per_atom": 58, "magnetic_order": "ferromagnetic", "kind_of_order_is_decided_in_this_method": false}, "notes_on_the_results": {"notes": ["The remaining notes are on the crystal's structure and ground state.", "The crystal's relaxation began in space group Pnma with 16 atoms in the primitive cell, and ended within 0.03 Å of the higher symmetry of space group Cmcm.", "Another structure of this formula, one from the Materials Project in space group P2_1/m, lies 10 meV per atom below the crystal.", "The magnetic order is undecided, since the lowest states are too close to rank with confidence."]}, "run_times": {"this_property": ["Our DFT code, r²SCAN single point with density of states, 2 runs (32 atoms, 4×4×4 k-mesh, 8×8×8 k-mesh for the density of states, spin-polarised): 3.9 to 5.9 min each on 16 vCPUs (Intel Xeon).", "Of these, the runs added for the analysis of the shells (methods run: r²SCAN) used 62 vCPU-minutes.", "Of these, the runs added for the analysis of the band edges (methods run: r²SCAN) used 94 vCPU-minutes.", "A calculation may also rest on runs that weren't added for it."]}}